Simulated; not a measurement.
{"formula": "LiPd", "space_group": "P-6m2", "property": "electric field gradients and quadrupole couplings", "method": {"name": "r²SCAN", "program": "our DFT code", "known_error": "In our tests on 74 crystals, 83 quadrupole couplings of various elements lay typically 10% from the measured ones, and within 25% four times in five, though small ones can be far off."}, "notes": ["The gradients are for atoms at rest. Vzz is the tensor's principal value of largest size. A coupling is the size of eQVzz/h, for the isotope's tabulated quadrupole moment Q (Stone, IAEA, INDC(NDS)-0833, 2021).", "The gradient at Pd is what is left of large parts that cancel. In our repeats of gradients over 0.3 × 10²¹ V/m² that passed our other checks, our DFT code's and VASP's sizes differed by over a quarter at 3 of 36 sites of Pd and 12 of 55 of Pt."], "caution": "Some of these results are doubtful; see the notes after them.", "values": {"sites": {"Li": {"Vzz_1e21_V_per_m2": -0.21, "asymmetry": 0.0, "Vzz_axis": "along c", "isotope": "7Li", "quadrupole_coupling_size_MHz": 0.207, "highest_NQR_line_MHz": 0.104}, "Pd": {"Vzz_1e21_V_per_m2": 11.8, "asymmetry": 0.0, "isotope": "105Pd", "quadrupole_coupling_size_MHz": 189, "highest_NQR_line_MHz": 56.6}}}, "structure": {"cell": {"a": 2.772, "c": 4.123}, "sites": [["Li", "1a", 0, 0, 0], ["Pd", "1d", "1/3", "2/3", 0.5]], "relaxed_in": "r²SCAN", "starting_structure": "a measured one from the Crystallography Open Database"}, "ground_state": {"method": "r²SCAN", "program": "our DFT code", "energy_above_hull_meV_per_atom": 0, "magnetic_order": "none"}, "notes_on_the_results": {"notes": ["At Pd, a coarser mesh of k-points may change the gradient by up to a quarter, or by 0.04 × 10²¹ V/m² where it is small."]}, "run_times": {"this_property": ["Our DFT code, r²SCAN single point with electric field gradients, 2 runs (2 atoms): 9 s (16,820 k-points) and 20 s (43,200 k-points) on 4 vCPUs (AMD EPYC)."]}}